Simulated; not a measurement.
{"material": "amorphous Ca₀.₉Sc₀.₁O₁.₀₅ on Ge", "family": "amorphous insulators on silicon, germanium and other cubic channels", "design": {"channel": "Ge", "host": "Ca", "guest": "Sc", "share": 0.1, "nitrogen": 0}, "what": "one periodic stack of amorphous Ca₀.₉Sc₀.₁O₁.₀₅ and Ge(001), with two interfaces", "formula": "Ca59Sc6Ge88O84", "method": "A stack is periodic, with two abrupt interfaces on Ge(001), and has no native oxide, interlayer, hydrogen or fixed charge. The insulator has just enough extra anions to take the electrons of the faces' cut bonds. The insulator was melted and quenched between the faces by the learned potential PET-MAD, with every mass set to 25 u, under restraints that keep the channel whole, its back bonds free of anions, the anions apart and the film unpolarised. Then r²SCAN relaxed it for up to about eight steps at one k-point, with the channel's inner planes held, and lined up the two sides by the potentials at their atoms. The insulator's edges are medians over 6 cells of the glass alone, which PET-MAD quenched and r²SCAN relaxed. They are from PBE0 with 1/ε∞ of exact exchange, in one snapshot of PET-MAD's zero-point and 300 K vibrations. The channel's edges are HSE06's at r²SCAN's lattice, with the valence edge raised as spin–orbit coupling raises r²SCAN's. The code is our DFT code, but for the channel's lattice and spin–orbit shift and the glass's ε∞, which are VASP's.", "check_against_measurements": {"summary": "This method failed its check, against internal photoemission from one group on 12 channels and photoemission from seven groups on silicon. Between channels, a change in the insulator's conduction edge over the channel's valence edge was 0.68 eV off (root mean square), where 0.5 was allowed and predicting no change gives 0.70. A change of insulator was 0.69 eV off for electrons, against 0.64, and 0.87 for holes, against 0.92. Without silica, both were about twice as far off as predicting no change. Against internal photoemission, the conduction edges of insulators other than silica lay 0.5 eV too low on silicon, on average, and 0.5 eV too high on germanium. Barriers for holes were 0.7 eV too high on average, and Al₂O₃'s and HfO₂'s on silicon 0.9 to 2.3 eV too high. Nine of the alloy channels weren't compared, SiGe among them. The channel's gap, which the barrier for electrons subtracts, is unchecked, as are the density, the permittivity and the bonds.", "properties": {}}, "caveats": ["The potential feels no long-range field, and it sets where the ions near the interface end up, and so the interface's dipole. Melting eight pairs again in r²SCAN moved their mean barriers by up to 0.7 eV, and the standard errors leave that out.", "A stack has a gap if r²SCAN gives it over 0.3 eV at its one k-point. The others are averaged in, and the mean is unsound if they are the majority.", "By our own rule, a cell is partly crystallised if its cations' strongest Bragg peak is over half a perfect crystal's. Glassy ones have 0.15 to 0.4 of it, and some lie between.", "The hybrid's gaps of these glasses can miss those of real films by about 2 eV either way. Silica's is 9.9 eV against a measured 8.9 (Afanas'ev and Stesmans, 2000)."], "this_stack": {"electron_barrier_ev": 1.882, "hole_barrier_ev": 2.471, "r2scan_gap_at_one_k_point_ev": 0.942}, "mean_of_all_stacks": {"electron_barrier_ev": 2.109, "hole_barrier_ev": 2.244, "percent_with_a_gap": 80.0}, "partly_crystallised": false, "strongest_bragg_peak_of_the_cations": 0.246, "mean_atom_of_the_channel_faces": {"bonds_to_insulator_anions": 2.062, "bonds_to_insulator_cations": 0.0, "bonds_along_the_face": 0.0, "share_with_under_four_bonds": 0.0}, "largest_force_left_ev_angstrom": 0.312, "quench_ps": 14.4, "structure_from_learned_potential": {"lattice_angstrom": [[11.361, 0.0, 0.0], [0.0, 11.361, 0.0], [0.0, 0.0, 35.063]], "sites_fractional": [["Ge", 0.0385, 0.0147, 0.4061], ["Ge", 0.2459, 0.2333, 0.4012], ["Ge", 0.0141, 0.5044, 0.4026], ["Ge", 0.247, 0.709, 0.41], ["Ge", 0.5214, 0.0095, 0.4022], ["Ge", 0.7259, 0.2244, 0.4085], ["Ge", 0.5288, 0.5264, 0.4116], ["Ge", 0.7504, 0.7245, 0.4049], ["Ge", 0.1312, 0.373, 0.3627], ["Ge", 0.3846, 0.1226, 0.3621], ["Ge", 0.1389, 0.8629, 0.3677], ["Ge", 0.3863, 0.6171, 0.3662], ["Ge", 0.6255, 0.3742, 0.3684], ["Ge", 0.8822, 0.1245, 0.3692], ["Ge", 0.638, 0.8701, 0.3655], ["Ge", 0.8754, 0.6136, 0.3622], ["Ge", 0.9987, 0.2496, 0.3251], ["Ge", 0.2522, 0.9959, 0.3249], ["Ge", 0.0016, 0.7505, 0.3255], ["Ge", 0.2556, 0.5007, 0.3241], ["Ge", 0.5025, 0.2562, 0.3243], ["Ge", 0.7573, 0.002, 0.3258], ["Ge", 0.5025, 0.752, 0.3255], ["Ge", 0.7466, 0.4925, 0.324], ["Ge", 0.125, 0.125, 0.2835], ["Ge", 0.375, 0.375, 0.2835], ["Ge", 0.125, 0.625, 0.2835], ["Ge", 0.375, 0.875, 0.2835], ["Ge", 0.625, 0.125, 0.2835], ["Ge", 0.875, 0.375, 0.2835], ["Ge", 0.625, 0.625, 0.2835], ["Ge", 0.875, 0.875, 0.2835], ["Ge", 0.0, 0.0, 0.243], ["Ge", 0.25, 0.25, 0.243], ["Ge", 0.0, 0.5, 0.243], ["Ge", 0.25, 0.75, 0.243], ["Ge", 0.5, 0.0, 0.243], ["Ge", 0.75, 0.25, 0.243], ["Ge", 0.5, 0.5, 0.243], ["Ge", 0.75, 0.75, 0.243], ["Ge", 0.125, 0.375, 0.2025], ["Ge", 0.375, 0.125, 0.2025], ["Ge", 0.125, 0.875, 0.2025], ["Ge", 0.375, 0.625, 0.2025], ["Ge", 0.625, 0.375, 0.2025], ["Ge", 0.875, 0.125, 0.2025], ["Ge", 0.625, 0.875, 0.2025], ["Ge", 0.875, 0.625, 0.2025], ["Ge", 0.0, 0.25, 0.162], ["Ge", 0.25, 0.0, 0.162], ["Ge", 0.0, 0.75, 0.162], ["Ge", 0.25, 0.5, 0.162], ["Ge", 0.5, 0.25, 0.162], ["Ge", 0.75, 0.0, 0.162], ["Ge", 0.5, 0.75, 0.162], ["Ge", 0.75, 0.5, 0.162], ["Ge", 0.125, 0.125, 0.1215], ["Ge", 0.375, 0.375, 0.1215], ["Ge", 0.125, 0.625, 0.1215], ["Ge", 0.375, 0.875, 0.1215], ["Ge", 0.625, 0.125, 0.1215], ["Ge", 0.875, 0.375, 0.1215], ["Ge", 0.625, 0.625, 0.1215], ["Ge", 0.875, 0.875, 0.1215], ["Ge", 0.0041, 0.9935, 0.0818], ["Ge", 0.26, 0.2439, 0.0806], ["Ge", 0.0056, 0.501, 0.0808], ["Ge", 0.2533, 0.7473, 0.0796], ["Ge", 0.503, 0.0, 0.0752], ["Ge", 0.7423, 0.2554, 0.0814], ["Ge", 0.5102, 0.4965, 0.0783], ["Ge", 0.7479, 0.7506, 0.0785], ["Ge", 0.143, 0.3795, 0.0432], ["Ge", 0.3809, 0.1351, 0.0318], ["Ge", 0.1227, 0.8657, 0.0387], ["Ge", 0.3885, 0.6311, 0.0393], ["Ge", 0.6209, 0.3605, 0.0332], ["Ge", 0.871, 0.1226, 0.0471], ["Ge", 0.6293, 0.8707, 0.0318], ["Ge", 0.8767, 0.6203, 0.0399], ["Ge", 0.0023, 0.2522, 0.013], ["Ge", 0.2118, 0.0222, 0.9986], ["Ge", 0.978, 0.7549, 0.996], ["Ge", 0.2794, 0.49, 0.0001], ["Ge", 0.469, 0.2653, 0.9738], ["Ge", 0.7863, 0.994, 0.9975], ["Ge", 0.4804, 0.7648, 0.9903], ["Ge", 0.7938, 0.4658, 0.9988], ["O", 0.1513, 0.1185, 0.4217], ["Ca", 0.409, 0.0918, 0.556], ["Ca", 0.8603, 0.2666, 0.7307], ["O", 0.2741, 0.3505, 0.8056], ["Ca", 0.3298, 0.886, 0.6723], ["Ca", 0.1417, 0.7936, 0.9177], ["O", 0.8694, 0.5184, 0.5277], ["O", 0.1288, 0.842, 0.6979], ["Ca", 0.0101, 0.5034, 0.6968], ["O", 0.4262, 0.7463, 0.5343], ["O", 0.1643, 0.8913, 0.8219], ["O", 0.4599, 0.3771, 0.7199], ["O", 0.3403, 0.802, 0.8955], ["O", 0.8034, 0.4085, 0.7747], ["Ca", 0.0587, 0.7659, 0.6391], ["Ca", 0.4505, 0.1717, 0.7125], ["Sc", 0.9551, 0.4896, 0.7839], ["O", 0.1843, 0.6956, 0.5956], ["Ca", 0.7608, 0.1783, 0.5754], ["Ca", 0.5858, 0.4955, 0.9318], ["O", 0.6329, 0.1013, 0.4239], ["O", 0.6093, 0.5782, 0.7747], ["Ca", 0.7469, 0.584, 0.7302], ["O", 0.9089, 0.8959, 0.9838], ["O", 0.3234, 0.2508, 0.5775], ["O", 0.9145, 0.0422, 0.7146], ["Ca", 0.2044, 0.6914, 0.7342], ["Ca", 0.6944, 0.0102, 0.7182], ["Ca", 0.047, 0.5114, 0.9267], ["O", 0.4854, 0.2174, 0.6474], ["Ca", 0.0333, 0.7699, 0.4639], ["O", 0.2958, 0.73, 0.4568], ["O", 0.2661, 0.1113, 0.8745], ["Sc", 0.9897, 0.0262, 0.9402], ["O", 0.9639, 0.7605, 0.5217], ["Sc", 0.1945, 0.4814, 0.8408], ["Ca", 0.7457, 0.4377, 0.8402], ["Ca", 0.6704, 0.0626, 0.5013], ["Ca", 0.499, 0.7965, 0.4749], ["Ca", 0.282, 0.2405, 0.6435], ["O", 0.8879, 0.8523, 0.8033], ["O", 0.8784, 0.598, 0.8314], ["Ca", 0.8666, 0.8925, 0.5558], ["O", 0.9789, 0.4262, 0.4438], ["Ca", 0.7361, 0.7283, 0.8145], ["Ca", 0.0341, 0.7308, 0.8265], ["O", 0.2112, 0.0556, 0.6443], ["Ca", 0.9148, 0.8402, 0.7418], ["O", 0.2245, 0.0157, 0.5342], ["O", 0.1968, 0.4883, 0.528], ["O", 0.5113, 0.677, 0.9488], ["O", 0.0136, 0.9602, 0.4518], ["O", 0.2452, 0.1932, 0.7223], ["Ca", 0.7666, 0.5761, 0.633], ["O", 0.0788, 0.2681, 0.5157], ["Ca", 0.5948, 0.794, 0.6767], ["Ca", 0.4338, 0.5464, 0.6879], ["O", 0.8663, 0.0678, 0.5299], ["O", 0.8506, 0.3493, 0.8837], ["O", 0.7087, 0.9419, 0.6554], ["O", 0.1382, 0.6325, 0.88], ["O", 0.4716, 0.4888, 0.4558], ["O", 0.3866, 0.4079, 0.9703], ["Ca", 0.3015, 0.7622, 0.8342], ["Ca", 0.1206, 0.2423, 0.7859], ["O", 0.5975, 0.3003, 0.9473], ["Ca", 0.3264, 0.6068, 0.9159], ["Ca", 0.3921, 0.2884, 0.8526], ["Ca", 0.5854, 0.8426, 0.5657], ["O", 0.7381, 0.8256, 0.8738], ["O", 0.1913, 0.6167, 0.7987], ["O", 0.6251, 0.6495, 0.4282], ["O", 0.442, 0.9527, 0.4407], ["O", 0.7371, 0.2873, 0.453], ["Ca", 0.3221, 0.0843, 0.472], ["Ca", 0.8821, 0.0134, 0.6509], ["O", 0.9735, 0.5784, 0.6329], ["O", 0.6296, 0.5959, 0.6773], ["O", 0.9839, 0.9118, 0.6062], ["O", 0.0888, 0.1451, 0.9853], ["Sc", 0.1282, 0.0231, 0.8548], ["O", 0.4961, 0.7538, 0.8229], ["Ca", 0.5472, 0.0308, 0.6346], ["Ca", 0.1981, 0.2205, 0.9269], ["Ca", 0.2035, 0.5294, 0.6295], ["O", 0.7726, 0.5184, 0.9518], ["Ca", 0.1207, 0.0476, 0.7028], ["O", 0.9129, 0.3533, 0.9826], ["O", 0.3879, 0.1775, 0.9418], ["Ca", 0.5515, 0.7693, 0.8853], ["O", 0.1201, 0.6117, 0.4233], ["Ca", 0.5032, 0.545, 0.8287], ["O", 0.1366, 0.3722, 0.8921], ["Ca", 0.6385, 0.3431, 0.6732], ["O", 0.0144, 0.9272, 0.8918], ["O", 0.8486, 0.7425, 0.4425], ["O", 0.8096, 0.0702, 0.9536], ["O", 0.0042, 0.1668, 0.9115], ["O", 0.9184, 0.1687, 0.616], ["Ca", 0.472, 0.6281, 0.5893], ["O", 0.4383, 0.8542, 0.6152], ["O", 0.707, 0.8034, 0.7349], ["Sc", 0.1844, 0.3358, 0.5572], ["O", 0.8355, 0.406, 0.6847], ["O", 0.7117, 0.3831, 0.6116], ["Ca", 0.0874, 0.0767, 0.5956], ["Sc", 0.9995, 0.2846, 0.8664], ["Ca", 0.8143, 0.6652, 0.9004], ["O", 0.0411, 0.3942, 0.8226], ["O", 0.0371, 0.3705, 0.7444], ["O", 0.3586, 0.4903, 0.868], ["Ca", 0.0313, 0.6052, 0.5556], ["O", 0.4993, 0.4743, 0.5432], ["Ca", 0.6007, 0.3649, 0.7665], ["O", 0.6056, 0.0449, 0.5711], ["O", 0.2968, 0.2793, 0.4461], ["O", 0.9502, 0.6299, 0.7428], ["Ca", 0.362, 0.9869, 0.921], ["O", 0.1227, 0.3536, 0.6096], ["O", 0.6621, 0.2081, 0.724], ["Ca", 0.8749, 0.3441, 0.4964], ["O", 0.2008, 0.5612, 0.9636], ["O", 0.9862, 0.7, 0.9487], ["Ca", 0.3684, 0.5717, 0.5069], ["O", 0.0158, 0.1359, 0.8302], ["O", 0.1776, 0.9787, 0.9499], ["Ca", 0.6981, 0.4752, 0.5552], ["Ca", 0.0434, 0.0755, 0.5036], ["O", 0.4953, 0.9784, 0.6976], ["O", 0.6717, 0.6687, 0.5838], ["O", 0.5628, 0.3524, 0.828], ["Ca", 0.1535, 0.3962, 0.4721], ["O", 0.7049, 0.2942, 0.529], ["O", 0.2125, 0.5312, 0.6949], ["Ca", 0.5494, 0.3257, 0.4911], ["Ca", 0.5232, 0.7532, 0.7598], ["Ca", 0.9214, 0.3575, 0.6266], ["O", 0.6407, 0.5847, 0.8767], ["Ca", 0.2791, 0.8365, 0.5669], ["Ca", 0.4905, 0.3479, 0.5948], ["O", 0.6687, 0.8533, 0.5076], ["O", 0.3968, 0.4898, 0.6268], ["Ca", 0.7883, 0.6872, 0.5012], ["O", 0.4009, 0.8888, 0.9764], ["Ca", 0.8577, 0.966, 0.8516], ["Ca", 0.7928, 0.2621, 0.9356], ["O", 0.3943, 0.7316, 0.7114], ["O", 0.4783, 0.144, 0.5014], ["Ca", 0.2667, 0.3871, 0.7399]]}, "structure_after_r2scan": {"lattice_angstrom": [[11.361, 0.0, 0.0], [0.0, 11.361, 0.0], [0.0, 0.0, 35.063]], "sites_fractional": [["Ge", 0.0317, 0.0244, 0.4044], ["Ge", 0.2352, 0.2522, 0.4027], ["Ge", 0.9936, 0.52, 0.4015], ["Ge", 0.2302, 0.7181, 0.4086], ["Ge", 0.5082, 0.0173, 0.4012], ["Ge", 0.7322, 0.2164, 0.409], ["Ge", 0.5214, 0.5421, 0.4134], ["Ge", 0.7433, 0.7389, 0.4015], ["Ge", 0.1168, 0.3833, 0.3635], ["Ge", 0.3741, 0.1357, 0.3631], ["Ge", 0.1313, 0.8713, 0.3669], ["Ge", 0.3786, 0.6241, 0.3669], ["Ge", 0.627, 0.3792, 0.3733], ["Ge", 0.877, 0.1238, 0.3661], ["Ge", 0.6264, 0.8798, 0.3642], ["Ge", 0.8655, 0.6262, 0.3591], ["Ge", 0.9974, 0.2503, 0.3241], ["Ge", 0.2517, 0.9995, 0.3246], ["Ge", 0.002, 0.7538, 0.3239], ["Ge", 0.2529, 0.5005, 0.3245], ["Ge", 0.5051, 0.26, 0.3255], ["Ge", 0.7539, 0.0009, 0.3239], ["Ge", 0.4997, 0.7519, 0.3247], ["Ge", 0.7437, 0.4911, 0.324], ["Ge", 0.125, 0.125, 0.2835], ["Ge", 0.375, 0.375, 0.2835], ["Ge", 0.125, 0.625, 0.2835], ["Ge", 0.375, 0.875, 0.2835], ["Ge", 0.625, 0.125, 0.2835], ["Ge", 0.875, 0.375, 0.2835], ["Ge", 0.625, 0.625, 0.2835], ["Ge", 0.875, 0.875, 0.2835], ["Ge", 0.0, 0.0, 0.243], ["Ge", 0.25, 0.25, 0.243], ["Ge", 0.0, 0.5, 0.243], ["Ge", 0.25, 0.75, 0.243], ["Ge", 0.5, 0.0, 0.243], ["Ge", 0.75, 0.25, 0.243], ["Ge", 0.5, 0.5, 0.243], ["Ge", 0.75, 0.75, 0.243], ["Ge", 0.125, 0.375, 0.2025], ["Ge", 0.375, 0.125, 0.2025], ["Ge", 0.125, 0.875, 0.2025], ["Ge", 0.375, 0.625, 0.2025], ["Ge", 0.625, 0.375, 0.2025], ["Ge", 0.875, 0.125, 0.2025], ["Ge", 0.625, 0.875, 0.2025], ["Ge", 0.875, 0.625, 0.2025], ["Ge", 0.0, 0.25, 0.162], ["Ge", 0.25, 0.0, 0.162], ["Ge", 0.0, 0.75, 0.162], ["Ge", 0.25, 0.5, 0.162], ["Ge", 0.5, 0.25, 0.162], ["Ge", 0.75, 0.0, 0.162], ["Ge", 0.5, 0.75, 0.162], ["Ge", 0.75, 0.5, 0.162], ["Ge", 0.125, 0.125, 0.1215], ["Ge", 0.375, 0.375, 0.1215], ["Ge", 0.125, 0.625, 0.1215], ["Ge", 0.375, 0.875, 0.1215], ["Ge", 0.625, 0.125, 0.1215], ["Ge", 0.875, 0.375, 0.1215], ["Ge", 0.625, 0.625, 0.1215], ["Ge", 0.875, 0.875, 0.1215], ["Ge", 0.0025, 0.9972, 0.0819], ["Ge", 0.2548, 0.2452, 0.0804], ["Ge", 0.0009, 0.5046, 0.0818], ["Ge", 0.2491, 0.7479, 0.0816], ["Ge", 0.4975, 0.0041, 0.0761], ["Ge", 0.7385, 0.2593, 0.0825], ["Ge", 0.5073, 0.498, 0.0788], ["Ge", 0.7422, 0.7526, 0.0794], ["Ge", 0.1295, 0.3767, 0.0442], ["Ge", 0.3699, 0.1306, 0.0315], ["Ge", 0.1189, 0.8625, 0.0406], ["Ge", 0.3724, 0.625, 0.0407], ["Ge", 0.6103, 0.3574, 0.0343], ["Ge", 0.8657, 0.1265, 0.0487], ["Ge", 0.6167, 0.8711, 0.033], ["Ge", 0.8684, 0.622, 0.0416], ["Ge", 0.9842, 0.26, 0.0117], ["Ge", 0.2422, 0.9757, 0.9976], ["Ge", 0.9696, 0.7608, 0.0007], ["Ge", 0.2624, 0.4838, 0.0011], ["Ge", 0.4434, 0.2559, 0.9741], ["Ge", 0.7747, 0.9939, 0.0023], ["Ge", 0.4583, 0.7629, 0.9934], ["Ge", 0.7752, 0.474, 0.0006], ["O", 0.1414, 0.1326, 0.4208], ["Ca", 0.3593, 0.1124, 0.5516], ["Ca", 0.7954, 0.2814, 0.7267], ["O", 0.2056, 0.3532, 0.8025], ["Ca", 0.262, 0.9019, 0.6717], ["Ca", 0.1032, 0.8037, 0.9146], ["O", 0.8155, 0.5369, 0.5292], ["O", 0.0613, 0.8593, 0.6978], ["Ca", 0.9442, 0.5264, 0.6967], ["O", 0.3798, 0.7714, 0.5342], ["O", 0.1204, 0.8886, 0.8279], ["O", 0.3917, 0.3924, 0.7195], ["O", 0.3032, 0.8014, 0.8968], ["O", 0.7404, 0.4148, 0.774], ["Ca", 0.9958, 0.7892, 0.637], ["Ca", 0.3817, 0.1913, 0.7096], ["Sc", 0.8901, 0.4999, 0.783], ["O", 0.1309, 0.7185, 0.5959], ["Ca", 0.6969, 0.2035, 0.5739], ["Ca", 0.5583, 0.4936, 0.9382], ["O", 0.6156, 0.1132, 0.4228], ["O", 0.5445, 0.5856, 0.772], ["Ca", 0.6831, 0.6002, 0.7289], ["O", 0.8987, 0.9003, 0.9884], ["O", 0.2682, 0.269, 0.5736], ["O", 0.8474, 0.0598, 0.7138], ["Ca", 0.1412, 0.7082, 0.7337], ["Ca", 0.6207, 0.0229, 0.7188], ["Ca", 0.0128, 0.5174, 0.93], ["O", 0.4171, 0.2349, 0.6459], ["Ca", 0.0259, 0.7853, 0.4638], ["O", 0.2649, 0.7529, 0.456], ["O", 0.2222, 0.1175, 0.8749], ["Sc", 0.9685, 0.0389, 0.9447], ["O", 0.9348, 0.7732, 0.5184], ["Sc", 0.1341, 0.4891, 0.8383], ["Ca", 0.6909, 0.4289, 0.8396], ["Ca", 0.6351, 0.1143, 0.4936], ["Ca", 0.4801, 0.8008, 0.4764], ["Ca", 0.2102, 0.2442, 0.64], ["O", 0.8431, 0.8686, 0.8045], ["O", 0.817, 0.6053, 0.8304], ["Ca", 0.8185, 0.9068, 0.5476], ["O", 0.9396, 0.4584, 0.4436], ["Ca", 0.6861, 0.7482, 0.8105], ["Ca", 0.9821, 0.7374, 0.8246], ["O", 0.1337, 0.062, 0.6379], ["Ca", 0.8538, 0.8614, 0.7417], ["O", 0.1884, 0.0255, 0.5258], ["O", 0.1458, 0.5134, 0.5256], ["O", 0.4788, 0.6816, 0.9509], ["O", 0.0036, 0.9737, 0.4502], ["O", 0.1775, 0.2102, 0.7127], ["Ca", 0.7002, 0.5923, 0.6329], ["O", 0.031, 0.2939, 0.5136], ["Ca", 0.516, 0.8082, 0.674], ["Ca", 0.368, 0.562, 0.6886], ["O", 0.8429, 0.095, 0.536], ["O", 0.7995, 0.3543, 0.8851], ["O", 0.6358, 0.9533, 0.6584], ["O", 0.0871, 0.6372, 0.8796], ["O", 0.4576, 0.5277, 0.4586], ["O", 0.3764, 0.4064, 0.9737], ["Ca", 0.2535, 0.7535, 0.8359], ["Ca", 0.0467, 0.2539, 0.7844], ["O", 0.5741, 0.2927, 0.95], ["Ca", 0.2882, 0.6054, 0.9144], ["Ca", 0.3306, 0.2998, 0.8472], ["Ca", 0.5418, 0.8585, 0.5664], ["O", 0.6952, 0.8221, 0.8735], ["O", 0.1294, 0.6244, 0.797], ["O", 0.627, 0.6582, 0.4278], ["O", 0.4359, 0.9525, 0.4398], ["O", 0.7835, 0.2281, 0.455], ["Ca", 0.2887, 0.0636, 0.4682], ["Ca", 0.8051, 0.0266, 0.6505], ["O", 0.9151, 0.5982, 0.6327], ["O", 0.5632, 0.6127, 0.6776], ["O", 0.9017, 0.9257, 0.6053], ["O", 0.0576, 0.1681, 0.9797], ["Sc", 0.0816, 0.032, 0.8549], ["O", 0.4508, 0.7583, 0.8245], ["Ca", 0.4824, 0.0481, 0.6343], ["Ca", 0.1626, 0.2317, 0.927], ["Ca", 0.1385, 0.5484, 0.6303], ["O", 0.7479, 0.5288, 0.9541], ["Ca", 0.0496, 0.0644, 0.6974], ["O", 0.8909, 0.365, 0.984], ["O", 0.3551, 0.1782, 0.9414], ["Ca", 0.5112, 0.7666, 0.8866], ["O", 0.1064, 0.6188, 0.4227], ["Ca", 0.4598, 0.552, 0.8289], ["O", 0.0917, 0.3789, 0.8906], ["Ca", 0.5734, 0.359, 0.6708], ["O", 0.9781, 0.9419, 0.895], ["O", 0.8429, 0.7646, 0.438], ["O", 0.7851, 0.0685, 0.9581], ["O", 0.9582, 0.1751, 0.9119], ["O", 0.8411, 0.1913, 0.6195], ["Ca", 0.4031, 0.6533, 0.5907], ["O", 0.3845, 0.8646, 0.6173], ["O", 0.6452, 0.8213, 0.7407], ["Sc", 0.1325, 0.3603, 0.5554], ["O", 0.7679, 0.4302, 0.6831], ["O", 0.6469, 0.3984, 0.6074], ["Ca", 0.9909, 0.0977, 0.5914], ["Sc", 0.9507, 0.2917, 0.8674], ["Ca", 0.7682, 0.6491, 0.8932], ["O", 0.976, 0.4033, 0.8224], ["O", 0.9714, 0.386, 0.7427], ["O", 0.3011, 0.5055, 0.8616], ["Ca", 0.9825, 0.6226, 0.5555], ["O", 0.4316, 0.4876, 0.5422], ["Ca", 0.5378, 0.3775, 0.7636], ["O", 0.5495, 0.0661, 0.5726], ["O", 0.2744, 0.3095, 0.4475], ["O", 0.8835, 0.6463, 0.7444], ["Ca", 0.3244, 0.9965, 0.9143], ["O", 0.0594, 0.3726, 0.6066], ["O", 0.5977, 0.2249, 0.7205], ["Ca", 0.8355, 0.3656, 0.4968], ["O", 0.1801, 0.5395, 0.9631], ["O", 0.9851, 0.7044, 0.9549], ["Ca", 0.316, 0.6023, 0.5057], ["O", 0.9667, 0.1427, 0.8311], ["O", 0.1607, 0.9775, 0.9529], ["Ca", 0.6324, 0.499, 0.5514], ["Ca", 0.0018, 0.1049, 0.4982], ["O", 0.4228, 0.9972, 0.6972], ["O", 0.5989, 0.6772, 0.587], ["O", 0.5055, 0.3555, 0.8255], ["Ca", 0.1135, 0.4137, 0.4701], ["O", 0.6452, 0.3107, 0.5201], ["O", 0.1464, 0.55, 0.6951], ["Ca", 0.4627, 0.348, 0.4931], ["Ca", 0.4619, 0.7617, 0.7603], ["Ca", 0.8576, 0.3814, 0.625], ["O", 0.5875, 0.5758, 0.8801], ["Ca", 0.2267, 0.8617, 0.5662], ["Ca", 0.4237, 0.3714, 0.5958], ["O", 0.6463, 0.851, 0.5105], ["O", 0.331, 0.5111, 0.6275], ["Ca", 0.767, 0.6962, 0.493], ["O", 0.3665, 0.8865, 0.9786], ["Ca", 0.8147, 0.9694, 0.8565], ["Ca", 0.7698, 0.2596, 0.9383], ["O", 0.33, 0.7486, 0.7115], ["O", 0.4357, 0.1534, 0.4967], ["Ca", 0.1955, 0.3982, 0.7366]]}, "definitions": "The barrier for holes is the channel's valence edge less the insulator's, and that for electrons is the insulator's conduction edge less the channel's. By our own rule, the glass's valence edge passes over one filled level for every 20 anions, which in oxides usually puts it 0.2 to 0.7 eV under the highest, and with nitrogen can put it further. Its conduction edge passes over up to as many empty levels that are spread over fewer than ten atoms.", "run_times": ["r²SCAN and HSE06 on the channel's crystal in our DFT code (8 atoms): 44 s on 16 vCPUs (Intel Xeon).", "melt, quench and vibrations of the glass with PET-MAD, 6 runs (115 atoms): 2,684 to 2,909 s each on 4 vCPUs (AMD EPYC).", "r²SCAN relaxation of the glass in our DFT code, 6 runs (115 atoms): 146 to 559 s each on 16 vCPUs (AMD EPYC, Intel Xeon).", "levels of the glass in our DFT code, once with HSE06 and twice with dielectric-dependent PBE0, 6 runs (115 atoms): 338 to 557 s each on 16 vCPUs (AMD EPYC, Intel Xeon).", "melt and quench of the insulator on the channel with PET-MAD, 10 runs (237 atoms): 529 to 1,147 s each on 16 vCPUs (AMD EPYC, Intel Xeon).", "r²SCAN relaxation of the stack in our DFT code, 10 runs (237 atoms): 375 to 648 s each on 16 vCPUs (AMD EPYC, Intel Xeon)."]}